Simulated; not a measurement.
{"formula": "Fe3Pt4Cu2", "space_group": "C2/m", "property": "orbital make-up of the electronic states", "method": {"name": "r²SCAN, with Löwdin's projections of the states", "program": "our DFT code", "known_error": "In our tests on 61 crystals, our DFT code and VASP agreed within 0.05 eV on a centre and 1 point on a share nine times in ten, but another choice of orbitals often changes a share by 10 to 60% of itself, and typically moves a centre by 0.1 eV, or by 0.3 for an early metal's d and 0.7 for a metal's p."}, "notes": ["Our DFT code projects the states on free atoms' orbitals, made orthogonal by Löwdin's method, and our own script averages over energy, so counts and shares are approximate.", "A shell's centre is the mean energy of the middle 80% of its filled states, over all its element's atoms, and its marks are the means around their 10% and 90% points. Its count includes its share of the bonds, so a formally empty shell has one too.", "Energies are from the Fermi level, and states are counted down to −12 eV. A shell may have gaps between its marks, so its centre is a mean and needn't be a level. Weight in a distant band can pull a mark far out, and the centre too.", "Densities of states are of both spins, and are converged to about 5%, except beside narrow peaks and in dips. Those at the Fermi level are averaged over about 0.1 eV, so beside a steep edge they take in its tail.", "The rest of the states lies in shells that aren't named, such as most elements' outer s, or in no orbital, as between the atoms. Most metals' empty p shells aren't projected on, so their neighbours' counts and shares take in part of that weight.", "These states are calculated without spin–orbit coupling, which would split Pt 5d.", "The remaining notes are on the crystal's structure and ground state.", "r²SCAN puts the magnetic metals Cr, Fe and Co too low in energy beside many of their compounds, so one that has been made can seem unstable, most of all where that element is among its competing phases.", "r²SCAN can give a metal moments that are too large, or that the real one lacks, and can choose the wrong order."], "values": {"filled_shells": {"Fe 3d": {"electrons_per_atom": 6.5, "centre_eV": -3.57, "lower_mark_eV": -5.7, "upper_mark_eV": -1.1}, "Pt 5d": {"electrons_per_atom": 9.1, "centre_eV": -3.75, "lower_mark_eV": -6.0, "upper_mark_eV": -1.3}, "Cu 3d": {"electrons_per_atom": 9.7, "centre_eV": -2.79, "lower_mark_eV": -4.7, "upper_mark_eV": -1.5}}, "states_at_the_fermi_level_per_eV_per_atom": 0.39, "mean_states_per_eV_per_atom_in_ranges_from_the_fermi_level": {"−1.5 to 0 eV": 0.82, "−0.3 to 0 eV": 0.38, "0 to 0.3 eV": 0.45, "0 to 1.5 eV": 0.8}, "shares_at_the_fermi_level_percent": {"Fe 3d": 43, "Pt 5d": 26, "Cu 3d": 6, "the rest": 25}, "states_at_the_fermi_level_per_eV_per_atom_of_its_element": {"Fe 3d": 0.51, "Pt 5d": 0.23, "Cu 3d": 0.11}}, "structure": {"cell": {"a": 8.19, "b": 3.889, "c": 8.019, "beta": 106.4}, "sites": [["Fe", "2a", 0, 0, 0], ["Fe", "4i", 0.343, 0, 0.4377], ["Pt", "4i", 0.0178, 0, 0.3364], ["Pt", "4i", 0.3385, 0, 0.1098], ["Cu", "4i", 0.3224, 0, 0.772]], "relaxed_in": "r²SCAN", "starting_structure": "a calculated one from the Alexandria database"}, "ground_state": {"method": "r²SCAN", "program": "our DFT code", "energy_above_hull_meV_per_atom": 28, "magnetic_order": "ferromagnetic"}, "notes_on_the_results": {"notes": ["Within 1.5 eV of the Fermi level the density of states, per eV and atom and averaged over about 0.1 eV, is highest (1.51) at −1.30 eV. Within 1.5 eV of the Fermi level it is lowest (0.37) at −0.15 eV."]}, "run_times": {"this_property": ["Our DFT code, r²SCAN single point with density of states (9 atoms, 500 k-points, 3,249-point k-mesh for the density of states, spin-polarised): 2.4 min on 16 vCPUs (AMD EPYC)."]}}